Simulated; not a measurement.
{"formula": "CeCo2Cl8", "space_group": "C2/c", "property": "a calculation that gave no result", "of": {"calculation": "magnetocrystalline anisotropy", "settings": {"functional": "r2SCAN", "self-consistent": false}}, "method": {"name": "magnetocrystalline anisotropy, for the crystal as relaxed in r²SCAN+U+rVV10 (U = 2.3 eV on Co)", "program": "dft"}, "notes": ["The remaining notes are on the crystal's structure and ground state.", "In our tests on five chlorides and bromides, the gap in r²SCAN with a U was up to 1.5 eV too narrow.", "r²SCAN+U+rVV10 can choose the wrong magnetic order, or give one to a crystal that really has none."], "caution": "The crystal's structure or ground state is in some doubt; see the notes after the results.", "structure": {"cell": {"a": 15.549, "b": 6.264, "c": 13.399, "beta": 128.86}, "sites": [["Ce", "4e", 0, -0.2487, 0.25], ["Co", "8f", 0.001, 0.2503, 0.4381], ["Cl", "8f", 0.1258, 0.446, 0.2684], ["Cl", "8f", 0.1075, 0.0719, 0.6503], ["Cl", "8f", 0.1086, 0.574, 0.5079], ["Cl", "8f", 0.1272, 0.0562, 0.415]], "relaxed_in": "r²SCAN+U+rVV10 (U = 2.3 eV on Co)", "starting_structure": "a calculated one from the Alexandria database"}, "ground_state": {"method": "r²SCAN+U+rVV10", "program": "dft", "energy_above_hull_meV_per_atom": 48, "magnetic_order": "antiferromagnetic", "kind_of_order_is_decided_in_this_method": false}, "notes_on_the_results": {"notes": ["The anisotropy is not settled, since the spins' response to spin–orbit coupling comes out unstable. An unstable response may be the method's fault, or the calculated collinear order may be no minimum.", "The remaining notes are on the crystal's structure and ground state.", "The crystal's relaxation moved far from the starting structure.", "The magnetic order is undecided, since the lowest states are too close to rank with confidence."]}, "run_times": {"this_calculation": ["r²SCAN single point with force-theorem magnetic anisotropy, stopped by an error, 3 runs (22 atoms, 30 k-points, spin-polarised): 70 s to 9.2 min each on 16 vCPUs, summing to 13 min."]}}